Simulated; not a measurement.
{"formula": "C28H34N4O4", "space_group": "P-1", "property": "effective masses", "method": {"name": "r²SCAN+rVV10 without spin–orbit coupling or phonons, as the bare bands' conductivity masses, averaged over each edge's carriers at 300 K", "program": "The DFT code and BoltzTraP2 26.3.1"}, "notes": ["A carrier's mass is the harmonic mean over directions.", "The distance to the next band is the least at one k-point, among the states within 0.1 eV of the edge.", "A density-of-states mass gives the effective density of states at 300 K, and can lie under the conductivity mass where a band isn't parabolic.", "Values are capped at 50 mₑ. A heavier mass is only rough, and the interpolation's noise can make it far too light.", "Coordinates of k are in the reciprocal axes of the conventional cell.", "The remaining notes are on the crystal's structure and ground state.", "In a crystal of molecules, the gap in r²SCAN+rVV10 was typically 35 to 45% narrower than by G₀W₀ in our tests."], "values": {"electron_mass_mₑ": "over 50", "electron_masses_by_direction_mₑ": {"at 10° from [110]": 30, "at 15° from [1−10]": "over 50", "at 11° from the normal to the ab plane": "over 50"}, "electron_density_of_states_mass_mₑ": 16, "effective_density_of_conduction_states_at_300_K_per_cm3": 1.6e+21, "conduction_bottom_at": "zone-boundary point k = (0.5, −0.5, 0.5)", "distance_to_the_next_conduction_band_eV": 0.69, "hole_mass_mₑ": 6.6, "hole_masses_by_direction_mₑ": {"at 22° from the normal to the bc plane": 2.5, "at 14° from [1−1−1]": 21, "at 18° from b": "over 50"}, "hole_density_of_states_mass_mₑ": 7.9, "effective_density_of_valence_states_at_300_K_per_cm3": 5.6e+20, "valence_top_at": "zone-boundary point k = (0, 0.5, −0.5)", "distance_to_the_next_valence_band_eV": 0.3}, "structure": {"cell": {"a": 8.016, "b": 7.834, "c": 10.44, "alpha": 111.58, "beta": 91.11, "gamma": 97.2}, "sites": [["C", "2i", 0.0028, 0.2735, 0.3875], ["C", "2i", 0.0236, 0.719, 0.1765], ["C", "2i", 0.0439, 0.1899, 0.9159], ["C", "2i", 0.042, 0.6333, 0.6961], ["C", "2i", 0.1195, 0.8543, 0.5888], ["C", "2i", 0.1722, 0.31, 0.4489], ["C", "2i", 0.2039, 0.6674, 0.757], ["C", "2i", 0.2089, 0.788, 0.225], ["C", "2i", 0.227, 0.2641, 0.9692], ["C", "2i", 0.2808, 0.8901, 0.6494], ["C", "2i", 0.2896, 0.1728, 0.0635], ["C", "2i", 0.324, 0.7975, 0.7348], ["C", "2i", 0.4259, 0.4385, 0.4993], ["C", "2i", 0.4689, 0.2507, 0.1198], ["H", "2i", 0.0061, 0.5685, 0.1191], ["H", "2i", 0.0341, 0.7897, -0.0041], ["H", "2i", 0.0316, 0.0397, 0.8594], ["H", "2i", 0.0531, 0.2573, 0.7343], ["H", "2i", 0.0504, 0.468, 0.2869], ["H", "2i", 0.0888, 0.9269, 0.5231], ["H", "2i", 0.2086, 0.1922, 0.1494], ["H", "2i", 0.2295, 0.9371, 0.2851], ["H", "2i", 0.2355, 0.5908, 0.8195], ["H", "2i", 0.2402, 0.4148, 0.0257], ["H", "2i", 0.2567, 0.7199, 0.2899], ["H", "2i", 0.2874, 0.7636, 0.1372], ["H", "2i", 0.2805, 0.023, 0.007], ["H", "2i", 0.3063, 0.2417, 0.8814], ["H", "2i", 0.3753, 0.9891, 0.6315], ["H", "2i", 0.4462, 0.7753, 0.9643], ["H", "2i", 0.482, 0.4007, 0.1786], ["O", "2i", 0.285, 0.4397, 0.4264], ["O", "2i", 0.4842, 0.8403, 0.7906], ["N", "2i", 0.2403, 0.2363, 0.5271], ["N", "2i", 0.4053, 0.3202, 0.5603]], "relaxed_in": "r²SCAN+rVV10", "starting_structure": "a measured one from the Crystallography Open Database"}, "ground_state": {"method": "r²SCAN+rVV10", "program": "dft", "energy_above_hull_meV_per_atom": 190, "magnetic_order": "none"}, "notes_on_the_results": {"notes": ["Electrons, whose edge lies at the zone-boundary point k = (0.5, −0.5, 0.5): 30.3 mₑ at 10° from [110], 110 at 15° from [1−10] and 220 at 11° from the normal to the ab plane, with a harmonic mean of 65. Their density-of-states mass, with all bands and valleys, is 15.8 mₑ. At the edge's own wavevector, the next band lies 0.85 eV higher. Among the states within 0.1 eV of the edge, that vertical distance falls to about 0.69 eV.", "Holes, whose edge lies at the zone-boundary point k = (0, 0.5, −0.5): 2.49 mₑ at 22° from the normal to the bc plane, 20.9 at 14° from [1−1−1] and 300 at 18° from b, with a harmonic mean of 6.62. Their density-of-states mass, with all bands and valleys, is 7.92 mₑ. At the edge's own wavevector, the next band lies 0.43 eV lower. Among the states within 0.1 eV of the edge, that vertical distance falls to about 0.30 eV.", "The remaining notes are on the crystal's structure and ground state.", "Its volume ends 7% smaller than in the measured structure from which it began. The calculation leaves out thermal and zero-point expansion."], "on_the_method": {"known_error": "We have no test on crystals of molecules or on bands as narrow as its electrons' and holes', whose masses depend strongly on the functional, and whose real carriers often hop as small polarons."}}, "run_times": {"this_property": ["r²SCAN+rVV10 single point with band energies, 6 runs (70 atoms, 18 k-points): from 11 s (bands at 1 k-point) to 77 s (bands at 320 k-points) on 16 vCPUs, summing to 4.1 min.", "BoltzTraP2, band interpolation and Boltzmann transport (70 atoms, 3 bands, 424 irreducible k-points): 4 s on 4 vCPUs (AMD EPYC).", "Together these used 65 vCPU-minutes."]}}